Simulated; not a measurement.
{"step": "Ti(N(CH3)2)* + H* → Ti* + HN(CH3)2*", "face": "TiN(100)", "about": "Part of a network of reactions for the thermal atomic layer deposition of TiN on itself. The slab was cut from the crystal at rev-vdW-DF2's lattice (a = 4.230 Å), and is 6.4 Å thick, with its lowest 50% of atoms held and N and Ti outermost. In rev-vdW-DF2 it had the lowest surface energy of 6 endings with the film's own formula, of 6 low-index faces that aren't polar, each in its smallest cell. In rev-vdW-DF2's tests of this slab with Cl, CO and an adatom, a finer k-mesh than the energies' moved an energy of adsorption by up to 0.03 eV (1.4%), a wider cell (where the site was the same) by 0.010 eV (0.5%), and more held layers by 0.12 eV (6.2%), where the percentages are of those energies' mean size. Its low work function can bring the program's warning of density in the vacuum, but 7.5 Å more vacuum moved the energies of NH₃, NH₂ and Br by under 0.001 eV (0.1% of their binding). Vibrations are taken on a rigid slab, so by the reduced mass the stretch of a bond to one of its N, other than H's, can be a quarter or more too low.", "method": "Plane-wave PAW DFT in our DFT code. rev-vdW-DF2 made the structures and vibrations, from starts that learned potentials proposed, and r²SCAN+rVV10, optB88-vdW and RPBE are single points on those structures. optB88-vdW is close kin to rev-vdW-DF2, so their agreement shows little, and RPBE has no dispersion, so it binds large fragments too weakly. A star marks what is adsorbed. Each fragment is alone in its cell on a clean face, where a film that grows is crowded and rough. Energies are electronic, with no zero-point energy unless they say so. The slab is Ti48N48, with its lowest 48 atoms held, in a cell of 1.07 nm² by 25 Å, with a dipole correction. Its k-mesh is 2×2 shifted for structures and 3×3 for energies, which are extrapolated from a Gaussian smearing of 0.2 eV. Each energy had a search for lower electronic states. rev-vdW-DF2's also tested for a magnet, and the other methods have spin only where it found one. Wavenumbers are with the slab held still, so by the reduced mass the stretch of a bond to one of its atoms is too low, by up to about half where that atom is much the lighter. Reactants and products are each at their lowest found, and apart, from runs that aren't among those timed here. Atoms count as bonded within 1.22 times the sum of their covalent radii plus 0.1 Å, and hollows of different stacking aren't told apart.", "search": "The learned potential PET-MAD began 18 scans and 40 guesses with the bonds half made, and refined the lowest, which it also tried at 24 other places. Another learned potential climbed from 32 copies of the lowest tops. DFT tried 3 of the lowest paths, and a lower one may exist. Moves between sites and conformers are taken to be faster than the step. One calculator jumped between all these structures, which is the likely cause of any warning on its trajectory's energy.", "known_errors": ["Against 15 barriers of small molecules on Ru, Rh, Ir and NiAl, derived from measurements (three are those of functionals that match molecular beams, one of them RPBE), the mean absolute error was 0.41 eV (46% of the mean size) in rev-vdW-DF2, 0.50 (55%) in r²SCAN+rVV10, 0.35 (39%) in optB88-vdW and 0.16 (18%) in RPBE. On average rev-vdW-DF2 put the 7 from the gas 0.56 eV (77%) too low, the 5 splittings on the surface 0.29 eV (31%) too low and the 3 recombinations 0.28 eV (22%) too high. In rev-vdW-DF2, 29 differences between them of over 0.2 eV (0.87 on average) were 58% off, and 86% had the right sign. So rev-vdW-DF2 missed our pass mark (0.2 eV and 25%, with differences under 50% off and 85% right in sign). RPBE met it. Trends between faces are barely tested. No measured case had a halogen, a precursor or a large ligand, or was on Mo or a silicide.", "In all 26 whole reactions that were checked against tabulated enthalpies (of metal halides, carbonyls and RuO₄), all four methods put the way from the gaseous precursor to the film too far uphill, by a mean 1.6 to 1.9 eV a molecule (47% to 57% of the mean size). Their spread doesn't show this error, and how it's shared among the steps is unknown.", "A random 162 steps were searched again on PET-MAD alone, about three times as hard and from another seed. In rev-vdW-DF2 its top was over 0.1 eV lower (about 14% of a typical barrier) in 24, and that much higher in 11. Only 10 of the lower ones were converged saddles that lead to the products, and those were at most 0.5 eV lower.", "As a test of the program alone, VASP made r²SCAN+rVV10 single points on the same structures for 1099 steps of smaller fragments without spin. Its barriers differed from our DFT code's by a mean 0.004 eV (0.6% of their mean size), and by at most 0.03."], "outcome": "The top is a saddle that was converged on DFT's forces, with a negative curvature along its mode. DFT relaxations from its two sides gave the structures before and after it. Those could stop at 0.05 eV/Å, so either may be a shelf and no true minimum. It's the highest point of a path of several stages, not all of which DFT followed.", "top_above_the_reactants_eV": {"rev-vdW-DF2": 1.28, "r²SCAN+rVV10": 1.59, "optB88-vdW": 1.36, "RPBE": 0.91, "range": "0.68 eV, 53% of their mean size (0.31 eV without RPBE)"}, "reaction_energy_eV": {"rev-vdW-DF2": 0.52, "r²SCAN+rVV10": 1.0, "optB88-vdW": 0.63, "RPBE": 0.56, "range": "0.48 eV, 71% of their mean size (0.48 eV without RPBE)", "signs": "agree"}, "rates": {"about": "By transition-state theory, at kT/h over the highest in free energy of the top and the two sides, with no tunnelling, diffusion or count of equivalent paths. Where two fragments meet, a constant is per site, and is to be multiplied by both coverages. The adsorbate's atoms vibrate harmonically on a rigid slab, with imaginary modes and those under 50 cm⁻¹ raised to that, which understates the entropy of what is loosely bound.", "°C": [200, 300, 400], "forward": {"rev-vdW-DF2_zero_point_change_to_the_top_eV": 0.15, "rev-vdW-DF2_prefactor_over_the_top_at_300_°C_per_s": "1.2e+14", "log10_rate_constant_per_s": {"rev-vdW-DF2": [-1.2, 1.5, 3.4], "r²SCAN+rVV10": [-4.5, -1.3, 1.0], "optB88-vdW": [-2.1, 0.8, 2.8], "RPBE": [2.7, 4.7, 6.1], "range": [7.2, 6.0, 5.1], "range_without_RPBE": [3.3, 2.8, 2.4]}}, "backward": {"rev-vdW-DF2_zero_point_change_to_the_top_eV": -0.07, "rev-vdW-DF2_prefactor_over_the_top_at_300_°C_per_s": "9.4e+13", "log10_rate_constant_per_s": {"rev-vdW-DF2": [6.5, 7.9, 8.8], "r²SCAN+rVV10": [8.3, 9.4, 10.1], "optB88-vdW": [6.8, 8.1, 9.0], "RPBE": [10.9, 11.5, 11.9], "range": [4.4, 3.6, 3.1], "range_without_RPBE": [1.8, 1.5, 1.3]}}}, "in_rev-vdW-DF2": {"apart": {"Ti(N(CH3)2)*": "Ti to 1 N and 4 Ti; N to 1 Ti", "H*": "H to 1 Ti", "Ti*": "Ti to 2 N and 2 Ti", "HN(CH3)2*": "N to 1 Ti"}, "along_the_path": {"before": {"eV_against_the_top_on_the_structures_mesh": -0.93, "parting_Ti1–N6_Å": 2.25, "forming_N6–H11_Å": 1.04, "bonded": "Ti to 1 N and 4 Ti"}, "top": {"eV_against_the_top_on_the_structures_mesh": 0.0, "parting_Ti1–N6_Å": 3.82, "forming_N6–H11_Å": 1.02, "bonded": "Ti to 1 N and 4 Ti"}, "after": {"eV_against_the_top_on_the_structures_mesh": -0.76, "parting_Ti1–N6_Å": 4.94, "forming_N6–H11_Å": 1.03, "bonded": "Ti to 1 N and 4 Ti; N to 1 Ti"}}, "at_the_top": {"bonds_to_the_slab_Å": {"Ti1–N(s)": [1.87], "Ti1–Ti(s)": [2.87, 2.93, 2.94, 3.0]}, "own_bonds_Å": {"C2–N6": 1.46, "N6–C7": 1.46}, "bader_charge_e": 0.37, "bader_charges_e": {"Ti1": 0.45, "C2": 0.34, "N6": -0.98, "C7": 0.34}, "work_function_eV": {"clean": 3.17, "with_it": 2.78}, "d_band_centre_of_the_bonded_atoms_when_clean_eV": 0.79, "moment_of_the_cell_μB": 1.62, "largest_move_of_a_slab_atom_Å": 0.11, "wavenumbers_cm-1": "110i 45 64 73 83 89 92 119 223 258 305 379 771 922 997 1060 1139 1142 1221 1385 1408 1415 1419 1431 1449 1456 2853 2857 2922 2923 2986 2991 3348", "structure_Å": "Ti1 0.00 0.00 1.86; C2 3.45 1.02 3.52; H3 3.83 1.87 2.92; H4 2.37 1.17 3.65; H5 3.93 1.06 4.52; N6 3.70 -0.22 2.80; C7 3.33 -1.41 3.57; H8 2.24 -1.45 3.68; H9 3.78 -1.44 4.58; H10 3.64 -2.31 3.02; H11 4.69 -0.26 2.55; Ti(s) -0.33 2.16 -0.09; Ti(s) 2.25 0.43 -0.08; Ti(s) -2.07 -0.41 -0.10; Ti(s) 0.52 -2.13 -0.10; N(s) 0.09 0.02 -0.01"}}, "run_times": ["a search for a fragment's poses with the learned potential PET-MAD (106 atoms): 474 s on 16 vCPUs (AMD EPYC).", "a search for a step's saddles with the learned potential PET-MAD (107 atoms): 1,735 s on 16 vCPUs (Intel Xeon).", "rev-vdW-DF2 search for a saddle and its ends in our DFT code, with the learned potential PET-MAD choosing the steps (107 atoms): 3,867 s on 16 vCPUs (AMD EPYC).", "rev-vdW-DF2 relaxation of a slab in our DFT code (96 atoms): 72 s on 16 vCPUs (Intel Xeon).", "rev-vdW-DF2 single point on a slab in our DFT code, with a search for lower electronic states, 2 runs (96 atoms): 53 to 339 s each on 16 vCPUs (AMD EPYC, Intel Xeon).", "r²SCAN+rVV10 single point on a slab in our DFT code, with a search for lower electronic states (96 atoms): 141 s on 16 vCPUs (AMD EPYC).", "optB88-vdW single point on a slab in our DFT code, with a search for lower electronic states (96 atoms): 53 s on 16 vCPUs (AMD EPYC).", "RPBE single point on a slab in our DFT code, with a search for lower electronic states (96 atoms): 125 s on 16 vCPUs (Intel Xeon).", "searches for saddles and their ends with a learned potential, and not DFT (107 atoms): 27 s on one shared H100.", "rev-vdW-DF2 single point on a slab in our DFT code, with a search for lower electronic states (107 atoms): 352 s on 32 vCPUs (Intel Xeon).", "r²SCAN+rVV10 single point on a slab in our DFT code, with a search for lower electronic states (107 atoms): 535 s on 32 vCPUs (Intel Xeon).", "optB88-vdW single point on a slab in our DFT code, with a search for lower electronic states (107 atoms): 212 s on 32 vCPUs (Intel Xeon).", "RPBE single point on a slab in our DFT code, with a search for lower electronic states (107 atoms): 206 s on 32 vCPUs (Intel Xeon).", "rev-vdW-DF2 force constants of an adsorbate by finite differences in our DFT code, 2 runs (107 atoms): 923 to 1,135 s each on 16 vCPUs (AMD EPYC)."]}